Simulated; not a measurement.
{"formula": "CoSc2TiO6", "space_group": "R3", "property": "magnetic ordering temperature, exchange couplings and magnons", "method": {"name": "r²SCAN+U (U = 2.3 eV on Co and 1.4 eV on Ti) fit to collinear orders' energies, with a classical Monte Carlo", "program": "The DFT code and UppASD 6.0.2", "known_error": "On oxides and fluorides with a U it was mostly too low, and came within a quarter of the measured ordering temperature for 7 of 9 in our first test but only 1 of 11 in a second, where it gave 0.1 to 2 times the measured one, and it was far too high for a ferromagnetic iodide."}, "notes": ["The couplings are from the energies of collinear orders, with the relaxed crystal held. 18 runs were made, in cells of up to 40 atoms. The k-meshes have 24 to 49 points.", "The magnons are from linear spin-wave theory without anisotropy.", "The Curie–Weiss temperature is much rougher than an ordering temperature, and can have the wrong sign where couplings compete.", "A coupling's neighbours are the number of such pairs that an atom of its first site has, on average.", "With the same couplings, quantum spins S would have mean-field and Curie–Weiss temperatures (S + 1)/S times as large as these classical ones.", "With a U the couplings and magnons may still be too strong. Classical spins order too low, which can hide that in the temperature.", "The remaining notes are on the crystal's structure and ground state.", "In our tests on oxides, the gap in r²SCAN with a U missed measured ones by 0.5 eV on average, and was about as often too wide as too narrow.", "r²SCAN+U can choose the wrong magnetic order, or give one to a crystal that really has none."], "structure": {"cell": {"a": 5.218, "c": 14.017}, "sites": [["Co", "3a", 0, 0, 0], ["Sc", "3a", 0, 0, 0.2162], ["Sc", "3a", 0, 0, 0.7144], ["Ti", "3a", 0, 0, 0.5065], ["O", "9b", 0.0029, 0.7104, 0.6072], ["O", "9b", 0.0066, 0.3671, 0.7787]], "relaxed_in": "r²SCAN+U (U = 2.3 eV on Co and 1.4 eV on Ti)", "starting_structure": "a calculated one from the Alexandria database"}, "values": {"neel_temperature_K": 3.2, "mean_field_temperature_K": 3.9, "curie_weiss_temperature_K": -3.1, "model_keeps_the_order": true, "magnon_bandwidth_meV": 0.71, "fastest_magnon_speed_km_per_s": 0.42, "slowest_magnon_speed_km_per_s": 0.29, "mean_spins_with_what_they_induce_μB": {"Co": 3.0}, "chief_couplings": [{"pair": "Co–Co", "distance_Å": 5.22, "neighbours": 6, "spins": "parallel", "J_meV": 0.02}, {"pair": "Co–Co", "distance_Å": 5.56, "neighbours": 6, "spins": "opposed", "J_meV": -0.11}, {"pair": "Co–Co", "distance_Å": 7.62, "neighbours": 6, "spins": "opposed", "J_meV": -0.04}, {"pair": "Co–Co", "distance_Å": 9.24, "neighbours": 6, "spins": "opposed", "J_meV": 0.0}]}, "ground_state": {"method": "r²SCAN+U", "program": "dft", "energy_above_hull_meV_per_atom": 22, "magnetic_order": "antiferromagnetic"}, "notes_on_the_results": {"notes": ["They are fitted to E = −Σ J e·e over pairs of unit vectors, so a positive J favours parallel spins. There are 6 couplings, out to 9.2 Å, which take in those of longer bonds. Of the couplings, 2 are too small to tell from none, and taken as none. The fit misses the energies by 0.00 meV per spin, where those energies span 0.90 meV per spin.", "All of one atom's couplings add up to: Co +1.00 meV. In such a sum each counts as positive where it favours this order. In the model, parallel spins lie 0.90 meV per spin above this order, with the structure held.", "In the model this order is stable against every small turn, so no spiral, canting or other order lies lower."]}, "run_times": {"this_property": ["r²SCAN+U single point, 2 runs (20 atoms, 49 k-points, spin-polarised): 19 to 20 s each on 4 vCPUs (AMD EPYC).", "r²SCAN+U single point, 16 runs (spin-polarised): from 12 s (20 atoms, 48 k-points) to 40 s (40 atoms, 24 k-points) on 16 vCPUs (AMD EPYC), summing to 7.3 min.", "UppASD, classical Heisenberg Monte Carlo temperature scan with the model's ground state and spin waves (2 spins and 24 couplings per cell, supercells of some thousands of spins): 27 s on 16 vCPUs (AMD EPYC).", "Together these used 2.1 vCPU-hours."]}}